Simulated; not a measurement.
{"material": "NiB on c-BN(001)", "family": "contacts to nitride semiconductors", "design": {"semiconductor": "c-BN", "face": "(001)", "contact": "NiB"}, "name": "NiB on c-BN(001)", "semiconductor": "c-BN", "semiconductor_face": "(001)", "contact": "NiB", "contact_structure": "relaxed from COD 9008947", "contact_space_group": "Cmcm", "spin": "none, so any magnetic order is left out", "terminating_element": null, "segregated_element": null, "method": "Periodic cells of alternating semiconductor and contact, each with two interfaces and its own orientation of the contact, which takes the strain. The learned potential PET-MAD chose each cell's endings and arrangement. Our DFT code then relaxed all but the semiconductor's middle in r²SCAN (PAW, 480 eV). A barrier joins r²SCAN's Fermi level to the bulk's HSE06 band edges through the electrostatic potential in that middle, with spin–orbit coupling in the valence edge. It and the interface energy are means of the cell's two interfaces. The interface energy is against the bulk semiconductor and the strained contact, whose strain energy is the learned potential's, at the chemical potentials given, which are in the middle of any range that is left free, and against the pure element for any added atoms. That with no reservoir has each cell at the potentials that favour it least, of those that the two crystals allow. A relaxation has settled once its forces are under 0.12 eV/Å and the next step promises under 0.03 eV, or once they are under 0.35 eV/Å and two steps have gained under 0.03 eV.", "check_against_measurements": {"summary": "This method failed its comparison with measurements on such contacts. Against published electron barriers of 13 contacts on GaN and AlN, it was 1.16 eV off (root mean square), though studies of n-type and p-type layers differ by more than that among themselves. Within one study, the difference between two contacts was 1.00 eV off, which is worse than the 0.42 eV of predicting none. AlGaN₂, BN, most compounds and interface energies are unchecked. That comparison came before the search was made to favour stoichiometric faces, and a rerun of most of its cases was still worse than predicting none. The calculated gaps of GaN and AlN are 3.15 and 5.61 eV, against a measured 3.43 (Liu et al., MRS Proceedings) and 6.02 (Physical Review B 82, 075208, 2010). So these values are this method's, and aren't known to be a real contact's.", "properties": {}}, "notes": ["every interface is clean and at 0 K; the search lets the outer 3 to 4 Å of each crystal mix, which for a reactive metal can take up most or all of the contact, as that may be only 11 Å thick", "the search is short and can miss the lowest arrangement, and the barriers have no image lowering or band bending", "the k-mesh is shifted to leave out the zone's centre, so states at a band's very edge aren't sampled; a negative barrier means that the Fermi level lies in the band, and its size is rough", "VASP supplied the band edges' small steps from the k-mesh to the true extrema, and the spin–orbit shift", "in choosing the cells, any more or less N than a stoichiometric face has was priced at whichever end of the semiconductor's range of chemical potentials favours it least"], "electron_barrier_eV": 3.33, "hole_barrier_eV": 2.45, "hse06_band_gap_eV": 5.78, "interface_energy_J_per_m2": 3.77, "interface_energy_with_no_reservoir_J_per_m2": 3.83, "values_are": "means over the cells", "cells_without_a_result": 0, "barrier_standard_error_eV": 0.19, "barrier_standard_error_is": "from the 0.27 eV by which such a contact's cells usually scatter", "chemical_potentials_against_the_elements_eV": {"B": -0.25, "N": -2.4, "Ni": -0.25}, "cells": [{"contact_face": "(001)", "contact_strains_percent": [-0.9, -1.1], "area_angstrom2": 52.2, "formula": "B125N77Ni50", "electron_barrier_eV": 3.37, "hole_barrier_eV": 2.41, "interface_energy_J_per_m2": 4.05, "rough_electron_barriers_at_the_semiconductors_upper_and_lower_faces_from_the_field_in_its_middle_eV": [3.21, 3.53], "k_mesh": [4, 4, 1], "largest_force_eV_per_angstrom": 0.315, "relaxation_settled": true, "thickest_mixed_layer_angstrom": 0.0, "contact_atoms": 99, "contact_atoms_over_3.6_angstrom_from_the_semiconductors": 62, "structure_from_the_learned_potential": {"lattice_angstrom": [[-5.11, 5.11, 0.0], [-2.555, -7.665, 0.0], [0.58, 1.02, 33.15]], "species": ["Ni", "B", "Ni", "Ni", "B", "B", "Ni", "B", "Ni", "B", "Ni", "Ni", "Ni", "Ni", "Ni", "B", "B", "B", "B", "B", "Ni", "B", "B", "B", "B", "Ni", "Ni", "Ni", "N", "N", "N", "N", "N", "B", "B", "B", "B", "B", "B", "B", "B", "N", "N", "N", "N", "N", "N", "N", "N", "B", "B", "B", "B", "B", "B", "B", "B", "N", "N", "N", "N", "N", "N", "N", "N", "B", "B", "B", "B", "B", "B", "B", "B", "N", "N", "N", "N", "N", "N", "N", "N", "B", "B", "B", "B", "B", "B", "B", "B", "N", "N", "N", "N", "N", "N", "N", "N", "B", "B", "B", "B", "B", "B", "B", "B", "N", "N", "N", "N", "N", "N", "N", "N", "B", "B", "B", "B", "B", "B", "B", "B", "N", "N", "N", "N", "N", "N", "N", "N", "B", "B", "B", "B", "B", "B", "B", "B", "N", "N", "N", "N", "N", "N", "N", "N", "B", "B", "B", "B", "B", "B", "B", "B", "N", "N", "N", "N", "N", "N", "N", "N", "B", "B", "B", "B", "B", "B", "B", "B", "N", "N", "N", "N", "N", "N", "N", "N", "B", "B", "B", "B", "B", "B", "Ni", "Ni", "B", "B", "Ni", "B", "Ni", "Ni", "Ni", "B", "B", "B", "B", "Ni", "Ni", "B", "Ni", "Ni", "Ni", "B", "B", "Ni", "Ni", "Ni", "B", "Ni", "B", "B", "Ni", "B", "B", "B", "B", "B", "Ni", "Ni", "Ni", "Ni", "Ni", "B", "B", "B", "B", "B", "Ni", "Ni", "Ni", "Ni", "Ni", "B", "B", "B", "B", "B", "Ni", "Ni", "Ni", "Ni", "Ni", "B", "B", "B", "B", "B", "Ni", "Ni", "Ni", "Ni", "Ni"], "cartesian_positions_angstrom": [[-2.802, -2.408, -12.298], [-4.405, 3.274, -12.29], [-4.326, 1.138, -12.289], [-4.813, -4.47, -12.262], [-4.931, -2.353, -12.25], [-1.346, -3.9, -12.252], [-0.775, -0.378, -12.22], [-2.858, -0.346, -12.157], [-6.415, -0.914, -12.135], [-3.34, -5.938, -12.127], [-5.763, 2.62, -10.941], [-2.198, 1.084, -10.88], [-4.315, -0.977, -10.854], [-6.326, -3.118, -10.837], [-2.702, -4.432, -10.823], [-3.654, 2.546, -10.817], [-4.222, -3.083, -10.804], [-5.754, 0.531, -10.703], [-2.23, -1.103, -10.569], [-2.716, -6.631, -10.488], [-4.253, 1.225, -9.483], [-6.415, 1.038, -9.112], [-3.523, -1.218, -9.007], [-6.285, -3.875, -8.991], [-3.642, -6.468, -8.955], [-3.896, -3.122, -8.823], [-1.562, -2.05, -8.77], [-6.333, -1.989, -8.767], [-3.818, -5.174, -8.139], [-3.829, 2.646, -8.124], [-3.816, -0.109, -8.098], [-1.296, -0.033, -8.081], [-6.391, -0.038, -8.076], [-5.07, -5.144, -7.261], [-5.11, -0.033, -7.246], [-2.558, -5.127, -7.244], [-5.069, 2.584, -7.227], [-2.561, 0.005, -7.214], [-5.151, -2.558, -7.187], [-0.097, 0.009, -7.182], [-2.506, -2.559, -7.147], [-5.111, 1.294, -6.351], [-5.114, -3.834, -6.336], [-2.565, -3.831, -6.322], [-5.114, 3.846, -6.315], [-5.113, -1.301, -6.308], [-2.566, 1.275, -6.306], [-2.553, -6.394, -6.292], [-2.566, -1.295, -6.286], [-6.38, 1.274, -5.422], [-3.836, 1.284, -5.418], [-6.388, -3.83, -5.406], [-3.838, -6.385, -5.403], [-3.84, -3.832, -5.409], [-6.396, -1.279, -5.397], [-1.281, -1.286, -5.388], [-3.842, -1.284, -5.393], [-6.385, 0.004, -4.51], [-3.831, 2.558, -4.515], [-1.27, -2.566, -4.505], [-3.839, 0.001, -4.514], [-3.84, -5.106, -4.513], [-6.385, -2.556, -4.505], [-1.282, -0.004, -4.507], [-3.839, -2.562, -4.505], [-2.558, -5.107, -3.613], [-2.557, -2.56, -3.608], [-2.56, 0.002, -3.61], [-5.111, -2.557, -3.6], [-5.108, 0.003, -3.61], [-5.101, 2.555, -3.608], [0.0, -0.001, -3.606], [-5.115, -5.107, -3.609], [-2.555, -3.832, -2.71], [-2.555, -1.278, -2.71], [-2.555, 1.278, -2.71], [-5.11, -1.278, -2.71], [-5.11, 1.278, -2.71], [-5.11, 3.832, -2.71], [-2.555, -6.387, -2.71], [-5.11, -3.832, -2.71], [-6.387, -1.278, -1.807], [-1.278, -3.832, -1.807], [-1.278, -1.278, -1.807], [-3.832, -3.832, -1.807], [-3.832, -1.278, -1.807], [-3.832, 1.278, -1.807], [-6.387, -3.832, -1.807], [-1.278, 1.278, -1.807], [-6.387, 0.0, -0.903], [-1.278, -2.555, -0.903], [-1.278, 0.0, -0.903], [-3.832, -2.555, -0.903], [-3.832, 0.0, -0.903], [-3.832, 2.555, -0.903], [-6.387, -2.555, -0.903], [-3.832, -5.11, -0.903], [-5.11, -2.555, 0.0], [-5.11, 0.0, 0.0], [-5.11, 2.555, 0.0], [-2.555, -5.11, 0.0], [-2.555, -2.555, 0.0], [-2.555, 0.0, 0.0], [-5.11, -5.11, 0.0], [0.0, 0.0, 0.0], [-5.11, -1.278, 0.903], [-5.11, 1.278, 0.903], [-5.11, 3.832, 0.903], [-2.555, -3.832, 0.903], [-2.555, -1.278, 0.903], [-2.555, 1.278, 0.903], [-5.11, -3.832, 0.903], [-2.555, -6.387, 0.903], [-3.832, -3.832, 1.807], [-3.832, -1.278, 1.807], [-3.832, 1.278, 1.807], [-6.387, -1.278, 1.807], [-1.278, -3.832, 1.807], [-1.278, -1.278, 1.807], [-1.278, 1.278, 1.807], [-6.387, -3.832, 1.807], [-3.832, -2.555, 2.71], [-3.832, 0.0, 2.71], [-3.832, 2.555, 2.71], [-6.387, 0.0, 2.71], [-1.278, -2.555, 2.71], [-1.278, 0.0, 2.71], [-3.832, -5.11, 2.71], [-6.387, -2.555, 2.71], [-2.552, -5.107, 3.608], [-2.554, -2.552, 3.608], [-2.557, -0.003, 3.606], [-5.11, -2.551, 3.61], [-5.109, 0.006, 3.608], [-5.108, 2.558, 3.608], [0.003, 0.001, 3.605], [-2.556, 2.553, 3.61], [-5.11, -1.271, 4.509], [-2.553, -6.387, 4.506], [-2.56, 1.271, 4.508], [-2.555, -3.825, 4.512], [-5.109, 1.281, 4.511], [-5.112, 3.833, 4.507], [-5.114, -3.832, 4.513], [-2.56, -1.277, 4.51], [-1.279, 1.272, 5.389], [-6.38, -1.268, 5.409], [-3.832, -3.81, 5.404], [-1.279, -1.281, 5.408], [-1.274, -3.824, 5.415], [-3.839, 1.27, 5.415], [-3.838, 3.829, 5.416], [-3.836, -1.269, 5.417], [-3.843, -5.101, 6.271], [-6.368, -2.551, 6.303], [-1.271, -0.003, 6.292], [-6.392, 0.011, 6.316], [-3.851, 2.543, 6.326], [-3.845, 0.001, 6.326], [-1.285, -2.556, 6.328], [-3.824, -2.532, 6.328], [-2.582, -5.118, 7.155], [-7.64, -2.543, 7.163], [-2.556, 2.535, 7.176], [-2.582, -0.001, 7.218], [-5.086, -2.512, 7.24], [-2.554, -2.521, 7.246], [-5.135, 2.523, 7.26], [-5.085, 0.012, 7.282], [-2.505, 1.286, 8.038], [-2.568, -6.402, 8.067], [-5.084, -3.814, 8.111], [-2.471, -1.259, 8.121], [-2.599, -3.842, 8.128], [-5.068, 3.864, 8.135], [-5.154, -1.262, 8.153], [-5.192, 1.28, 8.199], [-1.302, 1.135, 8.888], [-6.424, -1.099, 8.902], [-1.261, -1.006, 8.927], [-3.781, 3.766, 8.946], [-6.449, 1.015, 8.959], [-3.847, -4.012, 8.957], [-3.695, 1.614, 9.545], [-3.71, -1.188, 9.678], [-6.752, -0.169, 10.291], [-1.574, 0.062, 10.326], [-4.071, -5.359, 10.492], [-5.831, -4.218, 10.548], [-5.868, -2.044, 10.667], [-2.201, -3.393, 10.708], [-5.335, 3.589, 10.702], [-3.414, 0.24, 11.134], [-4.264, -1.328, 11.701], [-2.72, -4.958, 11.883], [-5.919, 2.258, 11.976], [-3.844, 2.093, 11.996], [-2.241, -1.247, 11.998], [-6.448, -3.414, 12.026], [-4.341, -3.449, 12.027], [-2.845, -7.057, 12.037], [-5.699, 0.164, 12.039], [-3.655, -2.01, 13.353], [-2.102, -5.621, 13.414], [-2.194, -3.486, 13.427], [-3.67, 0.091, 13.433], [-5.763, -1.981, 13.445], [-1.594, 0.037, 13.441], [-4.207, -5.548, 13.478], [-5.692, -4.128, 13.473], [-5.175, 1.54, 13.477], [-5.262, 3.647, 13.507], [-2.301, 0.726, 14.921], [-6.383, -3.374, 14.953], [-4.338, -1.335, 14.893], [-5.897, 2.235, 14.954], [-2.807, -4.909, 14.925], [-3.761, 2.167, 14.959], [-2.734, -7.021, 14.95], [-5.81, 0.118, 14.918], [-2.24, -1.399, 14.929], [-4.269, -3.442, 14.926], [-1.601, 0.017, 16.428], [-5.68, -4.076, 16.434], [-3.646, -2.03, 16.412], [-5.185, 1.535, 16.434], [-2.111, -5.606, 16.435], [-5.252, 3.663, 16.435], [-4.218, -5.536, 16.436], [-2.19, -3.5, 16.43], [-3.716, 0.078, 16.416], [-5.751, -1.956, 16.422], [-2.294, 0.713, 17.932], [-6.384, -3.375, 17.915], [-4.341, -1.332, 17.911], [-5.879, 2.236, 17.923], [-2.805, -4.918, 17.946], [-3.759, 2.16, 17.926], [-2.733, -7.017, 17.936], [-5.808, 0.12, 17.931], [-2.229, -1.402, 17.92], [-4.264, -3.452, 17.927], [-1.597, 0.02, 19.428], [-5.671, -4.087, 19.39], [-3.639, -2.032, 19.396], [-5.181, 1.525, 19.417], [-2.106, -5.607, 19.466], [-5.242, 3.662, 19.39], [-4.207, -5.549, 19.445], [-2.167, -3.506, 19.419], [-3.723, 0.076, 19.426], [-5.757, -1.956, 19.42]]}, "structure_relaxed_in_r2scan": {"lattice_angstrom": [[-5.11, 5.11, 0.0], [-2.555, -7.665, 0.0], [0.614, 1.063, 33.122]], "species": ["Ni", "B", "Ni", "Ni", "B", "B", "Ni", "B", "Ni", "B", "Ni", "Ni", "Ni", "Ni", "Ni", "B", "B", "B", "B", "B", "Ni", "B", "B", "B", "B", "Ni", "Ni", "Ni", "N", "N", "N", "N", "N", "B", "B", "B", "B", "B", "B", "B", "B", "N", "N", "N", "N", "N", "N", "N", "N", "B", "B", "B", "B", "B", "B", "B", "B", "N", "N", "N", "N", "N", "N", "N", "N", "B", "B", "B", "B", "B", "B", "B", "B", "N", "N", "N", "N", "N", "N", "N", "N", "B", "B", "B", "B", "B", "B", "B", "B", "N", "N", "N", "N", "N", "N", "N", "N", "B", "B", "B", "B", "B", "B", "B", "B", "N", "N", "N", "N", "N", "N", "N", "N", "B", "B", "B", "B", "B", "B", "B", "B", "N", "N", "N", "N", "N", "N", "N", "N", "B", "B", "B", "B", "B", "B", "B", "B", "N", "N", "N", "N", "N", "N", "N", "N", "B", "B", "B", "B", "B", "B", "B", "B", "N", "N", "N", "N", "N", "N", "N", "N", "B", "B", "B", "B", "B", "B", "B", "B", "N", "N", "N", "N", "N", "N", "N", "N", "B", "B", "B", "B", "B", "B", "Ni", "Ni", "B", "B", "Ni", "B", "Ni", "Ni", "Ni", "B", "B", "B", "B", "Ni", "Ni", "B", "Ni", "Ni", "Ni", "B", "B", "Ni", "Ni", "Ni", "B", "Ni", "B", "B", "Ni", "B", "B", "B", "B", "B", "Ni", "Ni", "Ni", "Ni", "Ni", "B", "B", "B", "B", "B", "Ni", "Ni", "Ni", "Ni", "Ni", "B", "B", "B", "B", "B", "Ni", "Ni", "Ni", "Ni", "Ni", "B", "B", "B", "B", "B", "Ni", "Ni", "Ni", "Ni", "Ni"], "cartesian_positions_angstrom": [[-2.817, -2.425, -12.281], [-4.406, 3.277, -12.286], [-4.327, 1.126, -12.259], [-4.813, -4.473, -12.265], [-4.934, -2.38, -12.229], [-1.354, -3.924, -12.24], [-0.774, -0.376, -12.241], [-2.857, -0.364, -12.156], [-6.412, -0.927, -12.122], [-3.341, -5.935, -12.124], [-5.776, 2.625, -10.95], [-2.191, 1.073, -10.882], [-4.311, -0.978, -10.841], [-6.352, -3.134, -10.819], [-2.705, -4.423, -10.799], [-3.658, 2.535, -10.826], [-4.244, -3.103, -10.776], [-5.74, 0.539, -10.684], [-2.219, -1.102, -10.58], [-2.719, -6.616, -10.497], [-4.245, 1.274, -9.473], [-6.417, 1.064, -9.093], [-3.522, -1.188, -9.012], [-6.153, -3.765, -8.905], [-3.629, -6.463, -8.959], [-3.897, -3.118, -8.815], [-1.577, -2.024, -8.778], [-6.379, -1.874, -8.854], [-3.808, -5.157, -8.139], [-3.804, 2.69, -8.133], [-3.813, -0.089, -8.106], [-1.282, -0.034, -8.085], [-6.397, -0.024, -8.078], [-5.066, -5.128, -7.253], [-5.107, -0.029, -7.252], [-2.558, -5.114, -7.23], [-5.077, 2.593, -7.253], [-2.555, 0.009, -7.221], [-5.043, -2.567, -7.193], [-0.088, 0.012, -7.185], [-2.599, -2.561, -7.165], [-5.101, 1.296, -6.362], [-5.102, -3.83, -6.319], [-2.555, -3.828, -6.313], [-5.107, 3.846, -6.331], [-5.105, -1.299, -6.317], [-2.559, 1.282, -6.318], [-2.55, -6.392, -6.304], [-2.568, -1.284, -6.298], [-6.375, 1.284, -5.433], [-3.831, 1.289, -5.433], [-6.382, -3.833, -5.415], [-3.838, -6.387, -5.412], [-3.829, -3.833, -5.404], [-6.388, -1.284, -5.415], [-1.284, -1.279, -5.411], [-3.835, -1.275, -5.4], [-6.382, 0.003, -4.521], [-3.833, 2.557, -4.513], [-1.272, -2.555, -4.515], [-3.84, 0.009, -4.514], [-3.836, -5.112, -4.512], [-6.385, -2.557, -4.513], [-1.281, 0.0, -4.513], [-3.835, -2.554, -4.505], [-2.555, -5.109, -3.616], [-2.555, -2.557, -3.611], [-2.557, 0.001, -3.612], [-5.11, -2.556, -3.606], [-5.112, 0.002, -3.613], [-5.109, 2.555, -3.612], [-0.0, -0.001, -3.612], [-5.111, -5.109, -3.609], [-2.555, -3.832, -2.71], [-2.555, -1.278, -2.71], [-2.555, 1.278, -2.71], [-5.11, -1.278, -2.71], [-5.11, 1.278, -2.71], [-5.11, 3.832, -2.71], [-2.555, -6.387, -2.71], [-5.11, -3.832, -2.71], [-6.387, -1.278, -1.807], [-1.278, -3.832, -1.807], [-1.278, -1.278, -1.807], [-3.832, -3.832, -1.807], [-3.832, -1.278, -1.807], [-3.832, 1.278, -1.807], [-6.387, -3.832, -1.807], [-1.278, 1.278, -1.807], [-6.387, 0.0, -0.903], [-1.278, -2.555, -0.903], [-1.278, 0.0, -0.903], [-3.832, -2.555, -0.903], [-3.832, 0.0, -0.903], [-3.832, 2.555, -0.903], [-6.387, -2.555, -0.903], [-3.832, -5.11, -0.903], [-5.11, -2.555, 0.0], [-5.11, 0.0, 0.0], [-5.11, 2.555, 0.0], [-2.555, -5.11, 0.0], [-2.555, -2.555, 0.0], [-2.555, 0.0, 0.0], [-5.11, -5.11, 0.0], [0.0, 0.0, 0.0], [-5.11, -1.278, 0.903], [-5.11, 1.278, 0.903], [-5.11, 3.832, 0.903], [-2.555, -3.832, 0.903], [-2.555, -1.278, 0.903], [-2.555, 1.278, 0.903], [-5.11, -3.832, 0.903], [-2.555, -6.387, 0.903], [-3.832, -3.832, 1.807], [-3.832, -1.278, 1.807], [-3.832, 1.278, 1.807], [-6.387, -1.278, 1.807], [-1.278, -3.832, 1.807], [-1.278, -1.278, 1.807], [-1.278, 1.278, 1.807], [-6.387, -3.832, 1.807], [-3.832, -2.555, 2.71], [-3.832, 0.0, 2.71], [-3.832, 2.555, 2.71], [-6.387, 0.0, 2.71], [-1.278, -2.555, 2.71], [-1.278, 0.0, 2.71], [-3.832, -5.11, 2.71], [-6.387, -2.555, 2.71], [-2.554, -5.099, 3.609], [-2.555, -2.55, 3.612], [-2.557, -0.006, 3.61], [-5.111, -2.55, 3.612], [-5.11, 0.002, 3.611], [-5.11, 2.549, 3.612], [0.002, -0.001, 3.608], [-2.556, 2.552, 3.611], [-5.117, -1.272, 4.516], [-2.555, -6.383, 4.501], [-2.556, 1.271, 4.51], [-2.558, -3.822, 4.519], [-5.106, 1.274, 4.52], [-5.101, 3.826, 4.509], [-5.111, -3.832, 4.511], [-2.553, -1.278, 4.522], [-1.276, 1.269, 5.394], [-6.389, -1.27, 5.413], [-3.836, -3.818, 5.41], [-1.268, -1.285, 5.413], [-1.275, -3.831, 5.419], [-3.835, 1.27, 5.424], [-3.831, 3.825, 5.42], [-3.838, -1.268, 5.42], [-3.83, -5.107, 6.284], [-6.368, -2.555, 6.308], [-1.269, -0.01, 6.297], [-6.386, 0.006, 6.326], [-3.85, 2.542, 6.336], [-3.845, -0.001, 6.334], [-1.279, -2.562, 6.333], [-3.82, -2.532, 6.329], [-2.571, -5.131, 7.166], [-7.643, -2.558, 7.17], [-2.553, 2.535, 7.175], [-2.58, -0.001, 7.222], [-5.086, -2.517, 7.234], [-2.55, -2.532, 7.246], [-5.135, 2.53, 7.275], [-5.084, 0.007, 7.294], [-2.502, 1.286, 8.036], [-2.567, -6.42, 8.074], [-5.082, -3.817, 8.098], [-2.473, -1.266, 8.126], [-2.599, -3.852, 8.125], [-5.074, 3.862, 8.15], [-5.158, -1.269, 8.162], [-5.185, 1.277, 8.208], [-1.308, 1.153, 8.889], [-6.43, -1.126, 8.914], [-1.279, -1.027, 8.952], [-3.772, 3.778, 8.956], [-6.451, 1.04, 8.975], [-3.851, -4.016, 8.955], [-3.668, 1.597, 9.562], [-3.707, -1.222, 9.657], [-6.813, -0.171, 10.299], [-1.625, 0.109, 10.344], [-4.04, -5.331, 10.489], [-5.806, -4.186, 10.545], [-5.855, -2.025, 10.651], [-2.152, -3.329, 10.69], [-5.325, 3.614, 10.669], [-3.431, 0.227, 11.148], [-4.253, -1.314, 11.719], [-2.679, -4.918, 11.857], [-5.865, 2.283, 11.965], [-3.793, 2.136, 11.992], [-2.214, -1.216, 11.98], [-6.431, -3.385, 12.01], [-4.302, -3.399, 11.979], [-2.826, -7.017, 12.009], [-5.671, 0.183, 11.983], [-3.63, -1.979, 13.354], [-2.071, -5.58, 13.391], [-2.17, -3.446, 13.377], [-3.671, 0.12, 13.404], [-5.749, -1.941, 13.412], [-1.587, 0.087, 13.413], [-4.178, -5.499, 13.434], [-5.664, -4.085, 13.452], [-5.155, 1.571, 13.466], [-5.246, 3.684, 13.484], [-2.27, 0.758, 14.904], [-6.361, -3.342, 14.926], [-4.31, -1.307, 14.884], [-5.868, 2.266, 14.932], [-2.777, -4.875, 14.904], [-3.715, 2.187, 14.93], [-2.705, -6.99, 14.917], [-5.777, 0.14, 14.905], [-2.207, -1.367, 14.922], [-4.235, -3.417, 14.915], [-1.586, 0.059, 16.401], [-5.66, -4.043, 16.407], [-3.624, -1.999, 16.392], [-5.161, 1.574, 16.411], [-2.09, -5.573, 16.412], [-5.23, 3.704, 16.411], [-4.2, -5.495, 16.415], [-2.167, -3.466, 16.413], [-3.701, 0.117, 16.404], [-5.738, -1.921, 16.41], [-2.262, 0.744, 17.911], [-6.362, -3.352, 17.893], [-4.311, -1.3, 17.892], [-5.848, 2.268, 17.906], [-2.771, -4.891, 17.925], [-3.723, 2.187, 17.898], [-2.708, -6.995, 17.901], [-5.77, 0.148, 17.904], [-2.199, -1.369, 17.892], [-4.236, -3.428, 17.902], [-1.57, 0.052, 19.404], [-5.654, -4.06, 19.369], [-3.622, -1.992, 19.382], [-5.159, 1.557, 19.4], [-2.073, -5.562, 19.438], [-5.224, 3.701, 19.372], [-4.193, -5.508, 19.422], [-2.15, -3.459, 19.394], [-3.698, 0.122, 19.416], [-5.743, -1.924, 19.389]]}}, {"contact_face": "(130)", "contact_strains_percent": [0.2, -3.6], "area_angstrom2": 32.6, "formula": "B73N46Ni28", "electron_barrier_eV": 3.3, "hole_barrier_eV": 2.48, "interface_energy_J_per_m2": 3.48, "rough_electron_barriers_at_the_semiconductors_upper_and_lower_faces_from_the_field_in_its_middle_eV": [3.52, 3.08], "k_mesh": [6, 6, 1], "largest_force_eV_per_angstrom": 0.286, "relaxation_settled": true, "thickest_mixed_layer_angstrom": 0.0, "contact_atoms": 55, "contact_atoms_over_3.6_angstrom_from_the_semiconductors": 32, "structure_from_the_learned_potential": {"lattice_angstrom": [[2.555, 5.11, 0.0], [-5.11, 2.555, 0.0], [-3.678, -1.251, 30.607]], "species": ["B", "B", "Ni", "Ni", "Ni", "Ni", "B", "B", "B", "B", "Ni", "Ni", "Ni", "Ni", "N", "B", "B", "B", "B", "B", "N", "N", "N", "N", "N", "B", "B", "B", "B", "B", "N", "N", "N", "N", "N", "B", "B", "B", "B", "B", "N", "N", "N", "N", "N", "B", "B", "B", "B", "B", "N", "N", "N", "N", "N", "B", "B", "B", "B", "B", "N", "N", "N", "N", "N", "B", "B", "B", "B", "B", "N", "N", "N", "N", "N", "B", "B", "B", "B", "B", "N", "N", "N", "N", "N", "B", "B", "B", "B", "B", "N", "N", "N", "N", "N", "B", "B", "B", "B", "B", "N", "N", "N", "N", "N", "B", "B", "B", "B", "Ni", "B", "Ni", "Ni", "B", "Ni", "B", "B", "Ni", "Ni", "Ni", "Ni", "B", "B", "B", "B", "Ni", "Ni", "Ni", "Ni", "B", "B", "B", "B", "Ni", "Ni", "Ni", "Ni", "B", "B", "B", "B", "Ni", "Ni", "Ni", "Ni", "B", "B"], "cartesian_positions_angstrom": [[-1.6, 4.456, -11.117], [0.95, 3.173, -11.095], [-2.523, 2.517, -10.926], [-0.01, 1.277, -10.838], [0.307, 5.132, -10.694], [-2.281, 6.442, -10.652], [-3.153, 4.466, -10.334], [-0.581, 3.285, -10.25], [-0.644, 6.431, -9.328], [1.984, 5.184, -9.265], [-1.481, 4.766, -8.908], [1.167, 3.008, -8.846], [-3.691, 3.045, -8.803], [-1.253, 2.131, -8.777], [1.319, 5.116, -8.012], [-0.012, 5.092, -7.28], [-2.523, 5.101, -7.23], [0.002, 2.552, -7.197], [-2.599, 2.558, -7.197], [-5.079, 2.575, -7.175], [-0.018, 6.378, -6.344], [-0.015, 3.829, -6.329], [-2.522, 6.374, -6.335], [-2.553, 3.835, -6.32], [0.025, 1.298, -6.296], [1.288, 3.831, -5.419], [-1.265, 6.38, -5.408], [-1.275, 3.831, -5.404], [-1.279, 1.281, -5.414], [-3.819, 3.842, -5.388], [-1.28, 2.551, -4.514], [1.284, 5.108, -4.524], [-1.269, 5.107, -4.513], [-3.823, 5.12, -4.512], [-3.83, 2.554, -4.511], [0.004, 5.108, -3.611], [-2.554, 2.553, -3.608], [-2.544, 5.114, -3.61], [0.008, -0.001, -3.611], [0.005, 2.557, -3.611], [0.0, 6.387, -2.71], [-2.555, 3.832, -2.71], [-2.555, 6.387, -2.71], [0.0, 1.278, -2.71], [0.0, 3.832, -2.71], [1.278, 3.832, -1.807], [-1.278, 1.278, -1.807], [-1.278, 3.832, -1.807], [-1.278, 6.387, -1.807], [-3.832, 3.832, -1.807], [1.278, 5.11, -0.903], [-1.278, 2.555, -0.903], [-1.278, 5.11, -0.903], [-3.832, 2.555, -0.903], [-3.832, 5.11, -0.903], [-2.555, 5.11, 0.0], [0.0, 0.0, 0.0], [0.0, 2.555, 0.0], [0.0, 5.11, 0.0], [-2.555, 2.555, 0.0], [-2.555, 6.387, 0.903], [0.0, 1.278, 0.903], [0.0, 3.832, 0.903], [0.0, 6.387, 0.903], [-2.555, 3.832, 0.903], [-1.278, 3.832, 1.807], [-1.278, 6.387, 1.807], [-3.832, 3.832, 1.807], [1.278, 3.832, 1.807], [-1.278, 1.278, 1.807], [-1.278, 5.11, 2.71], [-3.832, 2.555, 2.71], [-3.832, 5.11, 2.71], [1.278, 5.11, 2.71], [-1.278, 2.555, 2.71], [0.0, 2.55, 3.606], [0.003, 5.111, 3.606], [-2.554, 2.558, 3.612], [-2.554, 5.116, 3.607], [-0.0, 0.001, 3.608], [0.0, 3.829, 4.502], [0.002, 1.276, 4.507], [-2.556, 6.39, 4.508], [-2.555, 3.838, 4.505], [0.0, 6.389, 4.501], [-1.274, 1.283, 5.401], [-1.276, 6.383, 5.404], [-1.275, 3.836, 5.405], [1.274, 3.834, 5.406], [-3.832, 3.836, 5.407], [1.276, 5.11, 6.294], [-3.832, 2.56, 6.294], [-1.267, 2.559, 6.302], [-1.282, 5.108, 6.304], [1.271, 2.558, 6.313], [-2.533, 2.551, 7.17], [-2.571, 7.633, 7.195], [0.004, 5.11, 7.203], [-2.58, 5.124, 7.227], [0.013, 2.57, 7.24], [-2.516, 6.393, 8.082], [-2.515, 1.302, 8.082], [-0.074, 3.856, 8.106], [-2.577, 3.813, 8.127], [0.007, 1.251, 8.15], [-1.278, 6.489, 8.884], [-3.834, 3.557, 8.951], [-1.283, 3.915, 8.958], [-1.272, 1.22, 8.983], [1.24, 4.166, 9.627], [-3.863, 2.319, 10.344], [-0.992, 5.323, 10.497], [-0.862, 2.758, 10.606], [-1.591, 0.848, 10.662], [-3.201, 4.209, 10.732], [0.827, 2.758, 11.869], [-1.65, 4.066, 11.984], [-0.047, 0.85, 12.087], [-2.701, 2.09, 12.108], [0.373, 4.683, 12.365], [-2.396, 6.007, 12.412], [-0.724, 2.78, 12.712], [-3.251, 4.086, 12.755], [1.902, 4.803, 13.746], [-0.682, 6.055, 13.726], [0.904, 2.873, 14.081], [-1.603, 4.158, 14.087], [-3.833, 2.911, 14.298], [-1.309, 1.627, 14.288], [-2.242, 6.117, 14.555], [0.32, 4.852, 14.554], [0.336, 1.697, 15.67], [-2.214, 2.976, 15.684], [1.945, 4.9, 15.937], [-0.616, 6.179, 15.95], [-2.828, 4.946, 16.187], [-0.264, 3.674, 16.193], [-3.785, 3.035, 16.474], [-1.232, 1.752, 16.467], [1.363, 3.733, 17.558], [-1.191, 5.011, 17.566], [0.382, 1.827, 17.827], [-2.15, 3.091, 17.834], [-1.791, 6.981, 18.093], [0.738, 5.694, 18.096], [-2.754, 5.058, 18.344], [-0.212, 3.791, 18.368]]}, "structure_relaxed_in_r2scan": {"lattice_angstrom": [[2.555, 5.11, 0.0], [-5.11, 2.555, 0.0], [-3.66, -1.195, 30.62]], "species": ["B", "B", "Ni", "Ni", "Ni", "Ni", "B", "B", "B", "B", "Ni", "Ni", "Ni", "Ni", "N", "B", "B", "B", "B", "B", "N", "N", "N", "N", "N", "B", "B", "B", "B", "B", "N", "N", "N", "N", "N", "B", "B", "B", "B", "B", "N", "N", "N", "N", "N", "B", "B", "B", "B", "B", "N", "N", "N", "N", "N", "B", "B", "B", "B", "B", "N", "N", "N", "N", "N", "B", "B", "B", "B", "B", "N", "N", "N", "N", "N", "B", "B", "B", "B", "B", "N", "N", "N", "N", "N", "B", "B", "B", "B", "B", "N", "N", "N", "N", "N", "B", "B", "B", "B", "B", "N", "N", "N", "N", "N", "B", "B", "B", "B", "Ni", "B", "Ni", "Ni", "B", "Ni", "B", "B", "Ni", "Ni", "Ni", "Ni", "B", "B", "B", "B", "Ni", "Ni", "Ni", "Ni", "B", "B", "B", "B", "Ni", "Ni", "Ni", "Ni", "B", "B", "B", "B", "Ni", "Ni", "Ni", "Ni", "B", "B"], "cartesian_positions_angstrom": [[-1.581, 4.433, -11.097], [0.954, 3.15, -11.066], [-2.539, 2.481, -10.93], [-0.015, 1.234, -10.838], [0.309, 5.1, -10.692], [-2.266, 6.405, -10.637], [-3.156, 4.431, -10.299], [-0.585, 3.248, -10.209], [-0.647, 6.392, -9.299], [2.012, 5.161, -9.234], [-1.522, 4.707, -8.923], [1.136, 2.978, -8.85], [-3.684, 3.029, -8.815], [-1.272, 2.072, -8.766], [1.314, 5.123, -8.003], [-0.024, 5.104, -7.269], [-2.551, 5.106, -7.222], [-0.001, 2.547, -7.191], [-2.622, 2.562, -7.192], [-5.066, 2.577, -7.175], [-0.026, 6.391, -6.335], [-0.017, 3.832, -6.328], [-2.531, 6.379, -6.329], [-2.564, 3.839, -6.314], [0.012, 1.292, -6.294], [1.278, 3.834, -5.426], [-1.273, 6.377, -5.412], [-1.283, 3.828, -5.409], [-1.288, 1.282, -5.417], [-3.835, 3.845, -5.391], [-1.28, 2.554, -4.513], [1.274, 5.107, -4.526], [-1.276, 5.107, -4.51], [-3.831, 5.125, -4.506], [-3.833, 2.551, -4.512], [-0.001, 5.11, -3.61], [-2.555, 2.553, -3.609], [-2.553, 5.111, -3.605], [-0.002, 0.002, -3.612], [-0.004, 2.555, -3.606], [0.0, 6.387, -2.71], [-2.555, 3.832, -2.71], [-2.555, 6.387, -2.71], [0.0, 1.278, -2.71], [0.0, 3.832, -2.71], [1.278, 3.832, -1.807], [-1.278, 1.278, -1.807], [-1.278, 3.832, -1.807], [-1.278, 6.387, -1.807], [-3.832, 3.832, -1.807], [1.278, 5.11, -0.903], [-1.278, 2.555, -0.903], [-1.278, 5.11, -0.903], [-3.832, 2.555, -0.903], [-3.832, 5.11, -0.903], [-2.555, 5.11, 0.0], [0.0, 0.0, 0.0], [0.0, 2.555, 0.0], [0.0, 5.11, 0.0], [-2.555, 2.555, 0.0], [-2.555, 6.387, 0.903], [0.0, 1.278, 0.903], [0.0, 3.832, 0.903], [0.0, 6.387, 0.903], [-2.555, 3.832, 0.903], [-1.278, 3.832, 1.807], [-1.278, 6.387, 1.807], [-3.832, 3.832, 1.807], [1.278, 3.832, 1.807], [-1.278, 1.278, 1.807], [-1.278, 5.11, 2.71], [-3.832, 2.555, 2.71], [-3.832, 5.11, 2.71], [1.278, 5.11, 2.71], [-1.278, 2.555, 2.71], [-0.001, 2.555, 3.614], [0.002, 5.109, 3.616], [-2.556, 2.557, 3.615], [-2.557, 5.104, 3.616], [-0.002, 0.001, 3.618], [-0.001, 3.831, 4.513], [0.006, 1.28, 4.515], [-2.566, 6.382, 4.51], [-2.56, 3.83, 4.521], [0.002, 6.388, 4.51], [-1.273, 1.274, 5.412], [-1.284, 6.384, 5.409], [-1.276, 3.835, 5.419], [1.27, 3.828, 5.422], [-3.837, 3.832, 5.433], [1.273, 5.103, 6.317], [-3.835, 2.549, 6.314], [-1.267, 2.553, 6.314], [-1.289, 5.112, 6.322], [1.267, 2.558, 6.342], [-2.535, 2.549, 7.183], [-2.575, 7.638, 7.219], [-0.005, 5.109, 7.225], [-2.584, 5.127, 7.254], [0.006, 2.559, 7.259], [-2.528, 6.4, 8.121], [-2.528, 1.301, 8.102], [-0.085, 3.842, 8.127], [-2.575, 3.808, 8.127], [-0.0, 1.244, 8.164], [-1.281, 6.484, 8.923], [-3.834, 3.563, 8.979], [-1.296, 3.88, 8.981], [-1.284, 1.224, 9.016], [1.189, 4.104, 9.609], [-3.84, 2.293, 10.376], [-0.96, 5.307, 10.518], [-0.867, 2.738, 10.618], [-1.577, 0.828, 10.697], [-3.182, 4.193, 10.733], [0.815, 2.776, 11.832], [-1.631, 4.088, 12.002], [-0.032, 0.868, 12.125], [-2.7, 2.104, 12.151], [0.378, 4.723, 12.405], [-2.416, 6.016, 12.387], [-0.721, 2.785, 12.714], [-3.24, 4.089, 12.766], [1.919, 4.804, 13.782], [-0.673, 6.059, 13.745], [0.916, 2.877, 14.079], [-1.596, 4.155, 14.113], [-3.814, 2.926, 14.32], [-1.287, 1.633, 14.294], [-2.219, 6.124, 14.577], [0.336, 4.858, 14.587], [0.351, 1.701, 15.692], [-2.194, 2.978, 15.712], [1.967, 4.906, 15.966], [-0.594, 6.176, 15.986], [-2.818, 4.958, 16.188], [-0.249, 3.683, 16.206], [-3.764, 3.044, 16.496], [-1.215, 1.765, 16.486], [1.375, 3.728, 17.572], [-1.178, 5.015, 17.584], [0.398, 1.835, 17.855], [-2.138, 3.095, 17.868], [-1.777, 6.993, 18.12], [0.768, 5.704, 18.135], [-2.736, 5.067, 18.354], [-0.192, 3.802, 18.38]]}}], "notes_on_the_results": {"notes": ["the search could add or remove atoms at the chemical potentials given, as if from a reservoir, and the interface energy includes what that gained; had the two crystals been their only source, with pure elements left over, the same cells would give 3.83 J/m², or less if those elements reacted in turn"]}, "run_times": ["structure search with the learned potential PET-MAD, 3 runs (147 to 252 atoms): 1,007 to 1,707 s each on 16 vCPUs (AMD EPYC).", "r²SCAN relaxation in our DFT code, 2 runs (147 to 252 atoms): 85 to 750 s each on 16 vCPUs (AMD EPYC, Intel Xeon).", "r²SCAN single point in our DFT code (252 atoms): 1,543 s on 16 vCPUs (AMD EPYC).", "r²SCAN single point in our DFT code (147 atoms): 153 s on 16 vCPUs (AMD EPYC)."]}